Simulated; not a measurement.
{"formula": "Sc4Pd2AgZn", "space_group": "R-3m", "property": "Bader charges", "method": {"name": "r²SCAN, with Bader's analysis of the density", "program": "our DFT code", "known_error": "In our tests on over 100 crystals, our DFT code's and VASP's mean charges of an element differed by 0.01 e in the median, and by about 0.3 e at most, in perchlorates, where our DFT code's match a calculation with all the electrons."}, "notes": ["A Bader charge is not an oxidation state: in a salt it's usually smaller, and in an alloy it also counts how the atoms share the space.", "Our own script averages the atoms' charges, and gives any maximum of the density on a bond between two like atoms of a non-metal or metalloid to those atoms.", "Electrons between the atoms, as in an electride, count as an atom's unless the density has a maximum there."], "values": {"mean_charges_e": {"Sc": 1.56, "Pd": -1.87, "Ag": -1.34, "Zn": -1.14}, "mean_basin_volumes_Å3": {"Sc": 11.5, "Pd": 27.4, "Ag": 25.2, "Zn": 22.1}}, "structure": {"cell": {"a": 4.71, "c": 23.123}, "sites": [["Sc", "6c", 0, 0, 0.1261], ["Sc", "6c", 0, 0, 0.3764], ["Pd", "6c", 0, 0, 0.2482], ["Ag", "3a", 0, 0, 0], ["Zn", "3b", 0, 0, 0.5]], "relaxed_in": "r²SCAN", "starting_structure": "a calculated one from the Alexandria database"}, "ground_state": {"method": "r²SCAN", "program": "our DFT code", "energy_above_hull_meV_per_atom": 15, "magnetic_order": "none"}, "run_times": {"this_property": ["Our DFT code, r²SCAN single point with Bader charges (8 atoms, 784 k-points): 25 s on 4 vCPUs (AMD EPYC)."]}}